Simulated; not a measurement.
{"formula": "CeAl2", "space_group": "Fd-3m", "property": "orbital make-up of the electronic states", "method": {"name": "r²SCAN, with Löwdin's projections of the states", "program": "our DFT code", "known_error": "In our tests on 61 crystals, our DFT code and VASP agreed within 0.05 eV on a centre and 1 point on a share nine times in ten, but another choice of orbitals often changes a share by 10 to 60% of itself, and typically moves a centre by 0.1 eV, or by 0.3 for an early metal's d and 0.7 for a metal's p."}, "notes": ["Our DFT code projects the states on free atoms' orbitals, made orthogonal by Löwdin's method, and our own script averages over energy, so counts and shares are approximate.", "A shell's centre is the mean energy of the middle 80% of its filled states, over all its element's atoms, and its marks are the means around their 10% and 90% points. Its count includes its share of the bonds, so a formally empty shell has one too.", "Energies are from the Fermi level, and states are counted down to −12 eV, or −17 for Ce 5d and Al 3p. A shell may have gaps between its marks, so its centre is a mean and needn't be a level. Weight in a distant band can pull a mark far out, and the centre too.", "Densities of states are of both spins, and are converged to about 5%, except beside narrow peaks and in dips. Those at the Fermi level are averaged over about 0.1 eV, so beside a steep edge they take in its tail.", "The rest of the states lies in shells that aren't named, such as most elements' outer s, or in no orbital, as between the atoms. Most metals' empty p shells aren't projected on, so their neighbours' counts and shares take in part of that weight.", "The d shell of Ce is wide enough to take in part of the neighbours' states, so its weight in the filled states and at the Fermi level can be too high.", "These states are calculated without spin–orbit coupling, which would split Ce 4f.", "The remaining notes are on the crystal's structure and ground state.", "r²SCAN leaves the 4f electron of trivalent Ce at the Fermi level, which can make an insulator a metal. A partly filled 4f shell has several states in r²SCAN, and a calculation can end in one that is up to 0.1 eV per atom above the lowest.", "r²SCAN can give a metal moments that are too large, or that the real one lacks, and can choose the wrong order."], "caution": "The crystal's structure or ground state is in some doubt; see the notes after the results.", "structure": {"origin_choice": 2, "cell": {"a": 7.99}, "sites": [["Ce", "8a", 0.125, 0.125, 0.125], ["Al", "16d", 0.5, 0.5, 0.5]], "relaxed_in": "r²SCAN", "starting_structure": "a measured one from the Crystallography Open Database"}, "values": {"filled_shells": {"Ce 5d": {"electrons_per_atom": 2.4, "centre_eV": -2.07, "lower_mark_eV": -5.3, "upper_mark_eV": -0.3}, "Ce 4f": {"electrons_per_atom": 1.1, "centre_eV": -0.43, "lower_mark_eV": -1.5, "upper_mark_eV": -0.1}, "Al 3p": {"electrons_per_atom": 2.0, "centre_eV": -2.87, "lower_mark_eV": -6.9, "upper_mark_eV": -0.7}}, "states_at_the_fermi_level_per_eV_per_atom": 1.0, "mean_states_per_eV_per_atom_in_ranges_from_the_fermi_level": {"−1.5 to 0 eV": 0.69, "−0.3 to 0 eV": 0.99, "0 to 0.3 eV": 1.09, "0 to 1.5 eV": 2.58}, "shares_at_the_fermi_level_percent": {"Ce 4f": 49, "Ce 5d": 25, "Al 3p": 20, "the rest": 6}, "states_at_the_fermi_level_per_eV_per_atom_of_its_element": {"Ce 5d": 0.75, "Ce 4f": 1.48, "Al 3p": 0.29}}, "ground_state": {"method": "r²SCAN", "program": "our DFT code", "energy_above_hull_meV_per_atom": 0, "magnetic_order": "ferromagnetic", "kind_of_order_is_decided_in_this_method": false}, "notes_on_the_results": {"notes": ["Within 1.5 eV of the Fermi level the density of states, per eV and atom and averaged over about 0.1 eV, is highest (5.01) at +1.30 eV. Within 1.5 eV of the Fermi level it is lowest (0.36) at −1.30 eV.", "The remaining notes are on the crystal's structure and ground state.", "The magnetic order is undecided, since an order that lay near or below parallel spins in rougher runs has no final run on this structure.", "A distortion to a lower symmetry strains the crystal by up to 0.6%, which is averaged out in the structure that is given."]}, "run_times": {"this_property": ["Our DFT code, r²SCAN single point with density of states (24 atoms, 140 k-points, 576-point k-mesh for the density of states, spin-polarised): 2.4 min on 16 vCPUs (AMD EPYC)."]}}